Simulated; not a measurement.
{"step": "CO2* → CO* + O*", "covered_by": "CO*, 6 in the cell, or 6.2 a nm²", "face": "CsCl-type RuSi(110)", "about": "Part of a network of reactions for the thermal atomic layer deposition of RuSi on itself. The slab was cut from the crystal at rev-vdW-DF2's lattice (a = 2.931 Å), and is 6.3 Å thick, with its lowest 50% of atoms held and Ru and Si outermost. In rev-vdW-DF2 it had the lowest surface energy of 8 endings of 5 low-index faces that aren't polar, each in its smallest cell, at chemical potentials midway between those of the film's equilibria with its two neighbouring solids. In rev-vdW-DF2's tests of this slab with Cl, CO and an adatom, a finer k-mesh than the energies' moved an energy of adsorption by up to 0.03 eV (1.5%), a wider cell (where the site was the same) by 0.02 eV (1.1%), and more held layers by 0.04 eV (2.2%), where the percentages are of those energies' mean size. The film is taken to be this form of the crystal, though it may grow in another, or be amorphous.", "method": "Plane-wave PAW DFT in our DFT code. rev-vdW-DF2 made the structures and vibrations, from starts that learned potentials proposed, and r²SCAN+rVV10, optB88-vdW and RPBE are single points on those structures. optB88-vdW is close kin to rev-vdW-DF2, so their agreement shows little. RPBE has no dispersion, so it binds large fragments too weakly, to the slab and to each other. A star marks what is adsorbed. Energies are electronic, with no zero-point energy unless they say so. PET-MAD ran with D3 dispersion. The slab is Ru32Si32, with its lowest 32 atoms held, in a cell of 0.97 nm² by 22.5 Å, with a dipole correction. Its k-mesh is 2×2 shifted for structures and 3×3 for energies, which are extrapolated from a Gaussian smearing of 0.2 eV. Each energy had a search for lower electronic states. rev-vdW-DF2's also tested for a magnet, and the other methods have spin only where it found one. In a bond or a structure the slab's atoms are marked (s) and the layer's (l), and z is from the slab's highest atom under the layer alone. Atoms count as bonded within 1.22 times the sum of their covalent radii plus 0.1 Å, and hollows of different stacking aren't told apart. Wavenumbers are with the slab held still, so by the reduced mass the stretch of a bond to one of its atoms is too low, by up to about half where that atom is much the lighter. The layer is held still too, so the stretch of a heavy atom's bond to one of its light atoms can be several times too low. The layer's copies are spectators, and whatever the equation names is added to them. Every structure has that same count, which stay whole on the slab but are arranged anew, and its energy is taken against the layer alone, as its own search arranged it, which needn't be the lowest way. What is added can squeeze the spectators into the rest of a small cell, which can cost more than on a wide face at this coverage. Only a metal atom that is added, bare or in a complex, may bond to spectators, and not if one of its ligands is their like. Any other bond to one counts as another species, and so as another step. Whether such a layer would form, or last at a process's temperature, isn't tested here. Each reactant and product is at its lowest found, in a cell of its own with the whole layer.", "the_layer_alone_in_rev-vdW-DF2": {"copies_by_their_bonds": {"C to 1 Ru": 6}}, "search": "The learned potential PET-MAD began 18 scans and 40 guesses with the bonds half made, tried tops in 112 further arrangements of the spectators, and refined the lowest. DFT tried 1 of its lowest paths, and a lower one may exist. Moves between sites, of the spectators too, are taken to be faster than the step.", "known_errors": ["Against 15 barriers of small molecules on Ru, Rh, Ir and NiAl, derived from measurements (three are those of functionals that match molecular beams, one of them RPBE), the mean absolute error was 0.41 eV (46% of the mean size) in rev-vdW-DF2, 0.50 (55%) in r²SCAN+rVV10, 0.35 (39%) in optB88-vdW and 0.16 (18%) in RPBE. On average rev-vdW-DF2 put the 7 from the gas 0.56 eV (77%) too low, the 5 splittings on the surface 0.29 eV (31%) too low and the 3 recombinations 0.28 eV (22%) too high. In rev-vdW-DF2, 29 differences between them of over 0.2 eV (0.87 on average) were 58% off, and 86% had the right sign. So rev-vdW-DF2 missed our pass mark (0.2 eV and 25%, with differences under 50% off and 85% right in sign). RPBE met it. Trends between faces are barely tested. No measured case had a halogen, a precursor or a large ligand, or was on Mo or a silicide.", "That check is of clean faces. Among spectators only two values were checked, water's binding among O on Ru and CO's barrier to burning among O on Rh (with 0.44 of a layer, against the measured 0.5), and the mean absolute error was 0.18 eV (20% of the mean size) in rev-vdW-DF2, 0.33 (37%) in r²SCAN+rVV10, 0.18 (21%) in optB88-vdW and 0.27 (30%) in RPBE. These are too few for a pass.", "A lower arrangement may exist. A fragment that is no step's reactant has seldom had such a start.", "Of 161 random states and tops on covered faces, a search twice as long from another seed found one lower by over 0.1 eV for 29 (18%), by 1.12 eV at most, and only a higher one for 25. It found one for 1 of the 2 that had none.", "In 14 random cases with no spin in the narrower cells, VASP's r²SCAN+rVV10 gave the saddles' heights over their two ends within 0.008 eV of this program's on average (1.0% of their mean size), and 0.04 eV at worst."], "outcome": "The top is a saddle that was converged on DFT's forces, with a negative curvature along its mode. DFT relaxations from its two sides gave the structures before and after it. Those could stop at 0.05 eV/Å, so either may be a shelf and no true minimum.", "top_above_the_reactants_eV": {"covered": {"rev-vdW-DF2": 0.26, "r²SCAN+rVV10": 0.09, "optB88-vdW": 0.32, "RPBE": 0.97, "range": "0.88 eV, 215% of their mean size (0.23 eV without RPBE)"}, "clean": {"rev-vdW-DF2": 0.29, "r²SCAN+rVV10": 0.27, "optB88-vdW": 0.31, "RPBE": 0.81}}, "top_above_the_free_molecule_eV": {"covered": {"rev-vdW-DF2": 0.06, "r²SCAN+rVV10": -0.18, "optB88-vdW": 0.04, "RPBE": 1.08, "range": "1.26 eV, 371% of their mean size (0.24 eV without RPBE)", "signs": "differ"}, "clean": {"rev-vdW-DF2": 0.12, "r²SCAN+rVV10": 0.04, "optB88-vdW": 0.09, "RPBE": 0.89}}, "top_above_the_products_eV": {"covered": {"rev-vdW-DF2": 1.05, "r²SCAN+rVV10": 1.1, "optB88-vdW": 1.09, "RPBE": 1.1, "range": "0.05 eV, 5% of their mean size (0.05 eV without RPBE)"}, "clean": {"rev-vdW-DF2": 1.35, "r²SCAN+rVV10": 1.47, "optB88-vdW": 1.38, "RPBE": 1.33}}, "reaction_energy_eV": {"covered": {"rev-vdW-DF2": -0.79, "r²SCAN+rVV10": -1.01, "optB88-vdW": -0.77, "RPBE": -0.13, "range": "0.88 eV, 130% of their mean size (0.24 eV without RPBE)", "signs": "agree"}, "clean": {"rev-vdW-DF2": -1.07, "r²SCAN+rVV10": -1.2, "optB88-vdW": -1.07, "RPBE": -0.53}}, "rise_of_the_top_from_the_clean_face_eV": {"rev-vdW-DF2": -0.07, "r²SCAN+rVV10": -0.22, "optB88-vdW": -0.05, "RPBE": 0.18, "range": "0.40 eV, 308% of their mean size (0.17 eV without RPBE)", "signs": "differ, but only by RPBE's"}, "rates": {"about": "By transition-state theory, at kT/h over the highest in free energy of the top and the two sides, with no tunnelling, diffusion or count of equivalent paths. Where two fragments meet, a constant is per site, and is to be multiplied by both coverages. The adsorbate's atoms vibrate harmonically on a rigid slab, with imaginary modes and those under 50 cm⁻¹ raised to that, which understates the entropy of what is loosely bound. They leave out the layer's own vibrations and the entropy of its arrangements.", "°C": [200, 300, 400], "forward": {"rev-vdW-DF2_zero_point_change_to_the_top_eV": -0.06, "rev-vdW-DF2_prefactor_over_the_top_at_300_°C_per_s": "6.4e+10", "log10_rate_constant_per_s": {"rev-vdW-DF2": [8.6, 9.0, 9.3], "r²SCAN+rVV10": [10.4, 10.5, 10.5], "optB88-vdW": [8.0, 8.5, 8.9], "RPBE": [1.1, 2.8, 4.0], "range": [9.3, 7.7, 6.5], "range_without_RPBE": [2.4, 2.0, 1.6]}}, "backward": {"rev-vdW-DF2_zero_point_change_to_the_top_eV": -0.01, "rev-vdW-DF2_prefactor_over_the_top_at_300_°C_per_s": "2.1e+12", "log10_rate_constant_per_s": {"rev-vdW-DF2": [1.2, 3.2, 4.5], "r²SCAN+rVV10": [0.7, 2.7, 4.2], "optB88-vdW": [0.8, 2.8, 4.2], "RPBE": [0.7, 2.7, 4.1], "range": [0.5, 0.5, 0.4], "range_without_RPBE": [0.5, 0.5, 0.3]}}, "from_the_gas": {"about": "Of an ideal gas that is trapped at every collision, and then either leaves or takes this step, on 15 sites a nm². It assumes a free way to where the path begins, which may be a ready hole in the layer, so the real chance may be orders of magnitude lower.", "collisions_per_site_and_s_at_10_Pa": [12000.0, 11000.0, 10000.0], "log10_chance_per_collision_if_the_way_in_is_free": {"rev-vdW-DF2": [-3.7, -3.6, -3.4], "r²SCAN+rVV10": [-1.2, -1.5, -1.7], "optB88-vdW": [-3.5, -3.4, -3.3], "RPBE": [-14.6, -12.5, -11.1], "range": [13.4, 11.0, 9.4], "range_without_RPBE": [2.5, 2.1, 1.7]}}}, "in_rev-vdW-DF2": {"apart": {"CO2*": "it lies clear of the slab", "CO*": "C to 1 Ru", "O*": "O to 2 Si"}, "along_the_path": {"before": {"eV_against_the_top_on_the_structures_mesh": -0.25, "parting_C2–O3_Å": 1.37, "bonded": "C to 1 Ru and 1 Si; O to 1 Si"}, "top": {"eV_against_the_top_on_the_structures_mesh": 0.0, "parting_C2–O3_Å": 1.65, "bonded": "C to 1 Ru; O to 1 Ru and 1 Si"}, "after": {"eV_against_the_top_on_the_structures_mesh": -0.92, "parting_C2–O3_Å": 3.13, "bonded": "C to 1 Ru; O to 1 Ru and 2 Si"}}, "at_the_top": {"bonds_to_the_slab_Å": {"C2–Ru(s)": [2.06], "O3–Si(s)": [1.71], "O3–Ru(s)": [2.37]}, "own_bonds_Å": {"O1–C2": 1.18, "C2–O3": 1.65}, "bader_charge_e": -1.24, "bader_charges_e": {"O1": -1.11, "C2": 1.07, "O3": -1.2}, "work_function_eV": {"the_layer_alone": 5.67, "with_it": 6.0}, "wavenumbers_cm-1": "223i 68 167 276 312 437 482 709 1843", "to_the_nearest_spectators_Å": ["O3–C(l) 3.19", "C2–C(l) 3.50", "O3–C(l) 3.53"], "structure_Å": "O1 0.00 0.00 2.85; C2 0.25 0.15 1.71; O3 1.75 0.77 1.42; Ru(s) -0.53 0.01 -0.19; Si(s) 2.26 -0.04 0.01; Ru(s) 1.11 2.33 -0.24; C(l) 4.81 0.00 1.87; C(l) -2.15 -2.39 1.90; C(l) 3.13 -2.45 1.87"}}, "notes": ["In RPBE the reactant lies above the free molecule at this structure, so barriers and rates from that state mean little there."], "doubts": ["The barrier to getting through the layer from the gas has no estimate here, and may be what limits this step."], "run_times": ["a search for a fragment's layers with the learned potential PET-MAD (92 atoms): 1,372 s on 16 vCPUs (AMD EPYC).", "anneals by molecular dynamics, and relaxations with a learned potential, and not DFT (76 atoms): 104 s on one shared H100.", "relaxations with a learned potential, and not DFT (76 atoms): 1 s on one shared H100.", "rev-vdW-DF2 relaxation of a slab in our DFT code, 5 runs (76 atoms): 70 to 120 s each on 16 vCPUs (AMD EPYC).", "rev-vdW-DF2 single point on a slab in our DFT code, with a search for lower electronic states, 3 runs (76 to 79 atoms): 23 to 244 s each on 16 vCPUs (AMD EPYC).", "a search for a fragment's poses with the learned potential PET-MAD (67 atoms): 454 s on 16 vCPUs (AMD EPYC).", "a search for a step's saddles with the learned potential PET-MAD, 2 runs (67 to 79 atoms): 473 to 959 s each on 16 vCPUs (AMD EPYC).", "a search for a fragment's poses among spectators with the learned potential PET-MAD (79 atoms): 176 s on 16 vCPUs (AMD EPYC).", "rev-vdW-DF2 search for a saddle and its ends in our DFT code, with the learned potential PET-MAD choosing the steps (79 atoms): 317 s on 16 vCPUs (AMD EPYC).", "r²SCAN+rVV10 single point on a slab in our DFT code, with a search for lower electronic states, 2 runs (76 to 79 atoms): 113 to 149 s each on 16 vCPUs (AMD EPYC, Intel Xeon).", "optB88-vdW single point on a slab in our DFT code, with a search for lower electronic states, 2 runs (76 to 79 atoms): 37 to 42 s each on 16 vCPUs (AMD EPYC).", "RPBE single point on a slab in our DFT code, with a search for lower electronic states, 2 runs (76 to 79 atoms): 27 to 30 s each on 16 vCPUs (AMD EPYC).", "rev-vdW-DF2 force constants of an adsorbate by finite differences in our DFT code (79 atoms): 214 s on 16 vCPUs (AMD EPYC)."]}